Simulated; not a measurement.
{"formula": "GaWMoO6", "space_group": "Pc", "property": "altermagnetism and spin splitting", "method": {"name": "r²SCAN+U (U = 3 eV on W and 2.7 eV on Mo)", "program": "dft", "known_error": "Its classing of a given order agreed with a second analysis for all 137 antiferromagnets in our tests, and r²SCAN overstated the largest splitting by 40% in the one metal that we set against photoemission (Yang et al., arXiv:2405.12575)."}, "notes": ["A mean splitting is over a k-mesh with points where symmetry allows no splitting, which in our tests made it typically 5% too low, and can hide most of a small one.", "The remaining notes are on the crystal's structure and ground state.", "The gap in r²SCAN+U may be too narrow, but a U on Mo or W can also open a gap in a crystal that is really a metal.", "The magnetic orders were compared without spin–orbit coupling, which is strong on W, and can change which is lowest.", "r²SCAN+U can choose the wrong magnetic order, or give one to a crystal that really has none.", "With a U, an order of the d orbitals can distort a crystal far more than it really does."], "caution": "The crystal's structure or ground state is in some doubt; see the notes after the results.", "values": {"is_altermagnet": true, "largest_spin_moment_within_a_sphere_μB": 1.11, "wave_type": "d", "mean_splitting_in_the_top_1_eV_of_filled_states_eV": 0.034, "mean_splitting_in_the_bottom_1_eV_of_empty_states_eV": 0.083, "largest_splitting_in_those_filled_states_eV": 0.156, "is_clearly_below_other_sorts_of_order": true, "best_other_order_less_best_altermagnet_meV_per_magnetic_atom": 10}, "structure": {"cell": {"a": 4.598, "b": 4.6, "c": 10.345, "beta": 115.74}, "sites": [["Ga", "2a", 0, 0.2484, 0], ["W", "2a", 0.3285, 0.2532, 0.3336], ["Mo", "2a", 0.665, 0.247, 0.6641], ["O", "2a", 0.0444, 0.0411, 0.838], ["O", "2a", 0.2966, 0.4573, 0.4951], ["O", "2a", 0.3586, 0.0571, 0.1658], ["O", "2a", 0.6353, 0.4482, 0.8342], ["O", "2a", 0.7005, 0.0561, 0.4988], ["O", "2a", 0.9744, 0.4424, 0.1663]], "relaxed_in": "r²SCAN+U (U = 3 eV on W and 2.7 eV on Mo)", "starting_structure": "a calculated one from the Alexandria database"}, "ground_state": {"method": "r²SCAN+U", "program": "dft", "energy_above_hull_meV_per_atom": 39, "magnetic_order": "antiferromagnetic"}, "notes_on_the_results": {"notes": ["In the calculated order, spins are parallel out to 4.60 Å, and opposed in all of the Mo–Mo pairs at 5.65 Å and in all at 5.67 Å. The real crystal's pattern can be another.", "It is an altermagnet, of d-wave type. No translation or inversion takes one spin's atoms to the other's, but a glide reflection does. So the two spins' bands are split, with a sign that changes across two surfaces through Γ. Of the orders that were searched, the best that isn't an altermagnet lies 10 meV per Mo higher. That compares the best order of each sort on the structure and k-points of the search's rougher runs, and so leaves out what each gains by relaxing. An order that alternates from cell to cell is no altermagnet. For each of the 7 distinct ways to double the cell, the one that is most like this order was also run, with no atom moved from this order's own relaxed structure. The lowest of those, which alternates across the (010) planes, lies 12 meV per Mo higher. The energy that is given for the best other order counts the lowest of the doubled cells too.", "The splittings leave out spin–orbit coupling, and are between each band and the same band of the other spin at its k-point. The largest splitting found in the top 1 eV of the filled states is 0.16 eV, between −0.24 and −0.09 eV from the valence top, at a point near k = (0.33, 0.31, −0.75). Bands are paired in order of energy, which understates a splitting where they cross. Here k is in the reciprocal axes of the conventional cell.", "Its class and wave type belong to the distorted crystal, and can be others in space group P4_2nm, with which the relaxation began.", "The remaining notes are on the crystal's structure and ground state.", "The crystal's relaxation began in space group P4_2nm with 18 atoms in the primitive cell, and didn't keep that symmetry.", "A U works against bonds between atoms of Mo or W, and favours moments in their place: in our tests with r²SCAN, it removed the pairs of MoO₂'s measured structure, and took the real La₂Mo₂O₇ from 9 to 67 meV per atom above the hull. Here such atoms have moments and lie near enough to bond, so those moments, the structure and any gap may be false, and the crystal may seem more stable than it is."]}, "run_times": {"this_property": ["r²SCAN+U single point, 8 runs (spin-polarised): from 25 s (18 atoms, 128 k-points) to 67 s (36 atoms, 64 k-points) on 16 vCPUs (AMD EPYC), summing to 5.7 min."]}}